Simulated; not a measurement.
{"formula": "Co2NiZn", "space_group": "P4mm", "property": "optical response and colour of a metal", "method": {"name": "r²SCAN", "program": "dft", "known_error": "In our tests on 21 metals, its reflectance near 633 nm missed the measured one by 4 percentage points in the median, but by 19 to 28 in copper, TiN and AuAl₂, and in an earlier test by 38 in VN."}, "notes": ["The spectrum is that of independent particles, without local fields or spin–orbit coupling. The free electrons' damping isn't calculated, but taken as 0.1 eV. The transitions between bands are smeared by 0.1 eV, and their lifetimes, which would smooth peaks and dips, are left out.", "A reflectance is a flat surface's at normal incidence, and the colour is that of its mirror reflection in daylight. They and ε are means over polarisations. The film is free-standing and has that mean ε, and the sunlight is AM1.5G. The sphere is far smaller than the wavelength, and a value for a range is a mean over photon energy.", "These are the figures of the magnetic order that is given, and can change much with that order. The plasma energy and colour can be far off if the moments are false.", "The lowest plasmon is taken as the first energy at which ε₁ rises through zero with an ε₂ under 2, or under 5 if that zero is sharp. The strongest peak of energy loss can lie far higher. Over 8 eV ε₁ often grazes zero, so the plasmon can be many eV wide, and another zero could have counted. Its energy hasn't been tested against measurement.", "The remaining notes are on the crystal's structure and ground state.", "r²SCAN puts the magnetic metals Cr, Fe and Co too low in energy beside many of their compounds, so one that has been made can seem unstable, most of all where that element is among its competing phases.", "r²SCAN can give a metal moments that are too large, or that the real one lacks, and can choose the wrong order."], "structure": {"cell": {"a": 2.543, "c": 6.976}, "sites": [["Co", "1a", 0, 0, 0], ["Co", "1b", 0.5, 0.5, 0.237], ["Ni", "1a", 0, 0, 0.4767], ["Zn", "1b", 0.5, 0.5, 0.7312]], "relaxed_in": "r²SCAN", "starting_structure": "a calculated one from the Alexandria database"}, "values": {"unscreened_plasma_energy_of_free_electrons_eV": 4.53, "least_unscreened_plasma_energy_over_polarisations_eV": 2.97, "polarisation_of_plasmon_and_onset": "across c", "lowest_plasmon_eV": 12.25, "interband_onset_eV": null, "reflectance_percent": {"450 nm": 60, "550 nm": 66, "633 nm": 67, "650 nm": 68}, "permittivity_at_633_nm": {"ε1": -12, "ε2": 20}, "interband_ε2": {"0.5 eV": 94, "0.75 eV": 86, "1 eV": 68, "1.25 eV": 53, "1.5 eV": 34, "2 eV": 20, "3 eV": 12, "5 eV": 7.0}, "plasmonic_quality_−ε1/ε2_at_633_nm": 0.56, "colour_CIELAB": {"L*": 85, "a*": 0, "b*": 5, "C*": 5}, "sunlight_absorbed_by_an_opaque_piece_percent": 30, "daylight_through_a_10_nm_film_percent": 21, "width_of_hyperbolic_range_eV": 0.0, "absorption_of_a_small_sphere_in_water_um2_per_um3": {"400 to 700 nm": 15, "700 to 1350 nm": 2.9}, "mean_interband_ε2_from_800_to_2500_nm": 68}, "ground_state": {"method": "r²SCAN", "program": "dft", "energy_above_hull_meV_per_atom": 88, "magnetic_order": "antiferromagnetic"}, "notes_on_the_results": {"notes": ["The free electrons' plasma energy is 4.53 eV (5.1 across c and 3.0 along c). The plasmon is given for light polarised across c, where the crystal conducts best. With the transitions between bands, the lowest plasmon lies at 12.25 eV, where that polarisation's ε₁ rises through zero and ε₂, with the free electrons' part, is 1.5.", "For light polarised across c, the ε₂ of the transitions between bands is already over 1 at 0.3 eV, the lowest energy that is looked at, so no onset is given. A clear window, in which it stays under 1 just above the plasmon, is looked for only where the plasmon lies under 5 eV.", "At 633 nm, depending on the polarisation, it reflects 64% across c and 72% along c, a contrast of 8 points.", "The absorption of a small sphere of it in water has no strong, clear peak between 0.5 and 5 eV, but rises to 68 μm² per μm³ by 5 eV. The sphere's plasmon needs ε₁ near −3.5 and a small ε₂.", "From 0.3 eV, the lowest energy that is looked at, to 0.61 eV, ε₁ is negative for one polarisation and positive for another. But to count as hyperbolic it has to be larger in size than ε₂ in both, and no such range is 0.05 eV wide. Within that stretch it comes nearest at 0.44 eV, where ε is −94 + 78i across c and 72 + 180i along c."]}, "run_times": {"this_property": ["r²SCAN single point with independent-particle optics (8 atoms, 2,352 k-points, 588-point k-mesh for the optics, 127 bands, k·p interpolation between the k-points, spin-polarised): 2.6 min on 16 vCPUs (Intel Xeon)."]}}